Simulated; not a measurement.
{"material": "amorphous SiO₂/largely crystalline HfO₂ with an oxide layer of 50% Sm and 50% Ti", "family": "dipole layers between amorphous silica and largely crystalline hafnia", "design": {"dopant": "Ti", "codopant": "Sm", "share": 50}, "added_cations_1e14_per_cm2": {"Sm": 3.63, "Ti": 3.63}, "method": "Learned potentials made this structure. NEP89 quenched the two films, and PET-MAD relaxed them, and then, with every mass set to 25 u, melted the middle of the stack at 5000 K, held it at 3200 K for 4.5 ps, cooled it to 1400 K in 9 ps and then to 100 K, and relaxed it. r²SCAN in our DFT code at 500 eV (PAW, Γ point, dipole correction) then relaxed it for up to 12 steps, towards 0.12 eV/Å. Atoms tagged 0 stayed where the potentials put them, and those tagged 2 moved as one body. The undoped stacks' and crystalline oxides' values were calculated beforehand in our DFT code, with the same PAW files. A threshold shift is the vacuum step of a blank, which is the same stack with a layer of HfO₂, less this stack's. The learned potential is poor for open 4f shells, so it melted Y in place of Sm, and only the DFT relaxation tells the two apart. There Sm is trivalent, with its 4f electrons held in the core, so their levels are left out of the gap.", "check_against_measurements": "This method missed its check: for six elements, differences between mean shifts were 0.32 V off, where 0.25 was allowed and predicting no change gives 0.44. That supports a large change's direction, and not its size. The other quantities are unchecked. No measured shift was compared for Sm. Measured with Ti alone, in other stacks: about +0.25 V for 1 nm of its oxide (Maeng et al., Applied Physics Letters 96, 082905, 2010).", "limits": "There is no silicon channel, gate metal or fixed charge, and the layer was put at the interface by hand. The potentials have no explicit long-range electrostatics. PET-MAD's energies favour large dipoles more than r²SCAN's do, so it probably exaggerates differences between layers. The slab's free faces can set its gap. The melt's height is fixed by an assumed volume for each oxide, which the added thickness mostly repeats.", "note": "This is one small glass. Its step scatters from glass to glass by 0.6 to 1.2 V, depending on the layer, so only the mean of many is a prediction. A state's shares are as our DFT code divides it among the atoms, and another division would give other shares.", "caution": "Some of these results are doubtful; see the notes after them.", "zero_of_the_shifts": "The blank only adds HfO₂ to HfO₂, which should shift nothing, yet its vacuum step lies 0.26 ± 0.05 V from that of the stack with no layer, for an unknown cause. So the zero of these shifts is unsure by about that much, and those from the blank were mostly more negative than the measured ones. This layer's mean shift is negative from the blank and positive from the stack with no layer, so the calculation doesn't show which way it moves a threshold.", "threshold_shift_of_all_cells_V": {"mean": -0.202, "standard_error": 0.065, "cells": 126, "mean_from_the_stack_with_no_layer": 0.062}, "r2SCAN": {"vacuum_step_hafnia_less_silica_eV": -2.145, "slab_gap_eV": 3.067, "highest_filled_state_shares": {"Si": 0.02, "O": 0.95, "Hf": 0.0, "Sm": 0.03, "Ti": 0.0}, "lowest_empty_state_shares": {"Si": 0.0, "O": 0.23, "Hf": 0.06, "Sm": 0.01, "Ti": 0.69}, "threshold_shift_V": 0.752, "largest_force_left_eV_per_angstrom": 0.059, "dopants": {"Sm": {"effective_coordination_number": 4.8, "oxygen_bond_angstrom": 2.276, "share_of_its_oxygens_on_Si": 0.47, "share_of_its_oxygens_on_Hf": 0.53}, "Ti": {"effective_coordination_number": 4.44, "oxygen_bond_angstrom": 1.872, "share_of_its_oxygens_on_Si": 0.41, "share_of_its_oxygens_on_Hf": 0.47}}, "Si_O_Si_bridges": 40, "oxygens_on_one_Si": 16, "O_O_bonds": 0}, "structure_from_the_learned_potentials": {"cell_angstrom": [10.5, 10.5, 29.0], "elements": "Si O O O O O O O O O Si Si O Si O O O O O Si O O Si Si Si O O Si O O O O O Si Si Si Si O O O Si O Si O O Si O Si O O O O O O O Si Si O O Si O Si Si O O Si O O O O O Si Hf Hf O Hf Hf O O O Hf O Hf O O O O O O O O O O O Hf Hf O O O O O O O O O O O Hf O O O Hf O Hf Hf O Hf O O Hf O Hf Hf O O Hf O O Hf O O Hf Hf O Hf O O O Hf O Hf O O Hf O Sm Sm O O O O O Ti O O Ti O O O Sm Sm O O Ti Ti O", "tags": "0100100000001111101000011001101000111101010101101010101100100110000111101112121222122222222111221122211212211212121112121222111221112121111212211111111111111111111111", "positions_angstrom": [[1.001, 0.464, 6.272], [1.413, 9.321, 9.779], [0.733, 9.462, 5.645], [10.414, 1.648, 5.93], [3.391, 5.939, 12.544], [9.079, 9.995, 8.609], [3.467, 5.588, 7.484], [7.79, 6.24, 5.284], [2.524, 7.428, 5.659], [0.857, 7.606, 7.597], [3.625, 1.691, 6.736], [9.263, 5.832, 5.866], [4.895, 4.058, 13.855], [3.742, 7.596, 12.612], [7.054, 9.368, 13.215], [8.938, 0.954, 12.442], [7.783, 7.241, 11.553], [1.061, 4.887, 7.833], [0.961, 0.651, 13.116], [0.24, 6.236, 8.226], [2.949, 3.075, 7.222], [9.174, 3.035, 7.963], [0.988, 7.881, 5.994], [8.51, 2.357, 11.787], [3.326, 2.441, 10.563], [4.939, 6.402, 5.336], [7.831, 2.153, 5.906], [4.206, 4.484, 12.411], [0.098, 6.416, 9.799], [4.55, 7.909, 7.416], [4.812, 1.937, 10.069], [6.599, 3.22, 7.963], [0.977, 0.293, 7.878], [2.572, 4.368, 8.096], [10.325, 0.171, 12.078], [0.173, 10.292, 9.184], [10.207, 4.144, 13.567], [7.189, 9.386, 10.544], [10.41, 6.859, 5.274], [5.297, 7.849, 12.19], [3.802, 6.824, 6.451], [10.449, 0.708, 10.493], [9.294, 2.764, 6.34], [8.113, 2.369, 10.214], [5.089, 1.95, 6.068], [6.8, 8.517, 11.857], [2.759, 3.674, 9.595], [7.906, 3.385, 8.941], [3.29, 3.189, 12.024], [3.947, 0.714, 7.969], [2.852, 8.662, 11.752], [9.305, 6.053, 7.491], [2.586, 0.975, 10.779], [6.349, 5.993, 7.446], [9.706, 3.463, 12.15], [7.051, 8.982, 14.802], [7.565, 9.588, 8.94], [6.233, 4.165, 5.509], [7.055, 5.357, 12.792], [6.339, 5.727, 5.839], [6.504, 0.295, 8.714], [4.977, 0.557, 9.193], [2.761, 9.822, 10.561], [2.498, 0.951, 5.824], [7.126, 8.416, 7.921], [6.422, 2.822, 6.376], [9.533, 4.225, 5.614], [7.153, 2.67, 12.637], [5.809, 6.967, 9.713], [7.752, 4.814, 9.746], [4.296, 9.776, 9.97], [5.906, 7.376, 8.151], [1.663, 3.214, 19.622], [10.363, 0.375, 17.852], [7.078, 10.23, 15.871], [8.759, 7.179, 23.297], [5.179, 8.14, 19.596], [1.755, 8.433, 21.713], [5.604, 1.341, 18.436], [1.758, 0.458, 21.908], [3.508, 9.845, 22.197], [5.258, 8.433, 21.715], [10.306, 5.451, 18.308], [0.011, 6.029, 23.721], [3.508, 3.222, 23.668], [8.758, 5.706, 21.911], [0.008, 8.469, 23.67], [5.256, 3.182, 21.712], [7.004, 3.221, 23.667], [7.007, 8.471, 23.672], [3.509, 0.782, 23.721], [0.16, 6.248, 16.353], [3.299, 1.976, 19.261], [3.665, 9.607, 20.071], [3.508, 4.594, 22.196], [0.008, 9.844, 22.199], [5.205, 4.688, 11.167], [6.536, 3.326, 15.678], [0.009, 3.22, 23.666], [7.007, 0.782, 23.726], [1.758, 3.184, 21.712], [8.813, 9.309, 17.931], [0.269, 7.267, 19.146], [3.509, 6.031, 23.724], [5.49, 6.555, 18.158], [8.757, 8.433, 21.715], [5.26, 0.458, 21.907], [3.664, 0.516, 17.865], [3.578, 4.423, 19.994], [5.257, 5.708, 21.908], [10.43, 9.591, 20.055], [7.008, 9.844, 22.201], [1.699, 4.597, 18.035], [1.76, 7.178, 23.295], [5.094, 3.017, 19.57], [5.74, 8.119, 15.186], [6.99, 10.461, 17.884], [8.757, 0.457, 21.912], [3.572, 4.972, 15.98], [5.259, 1.929, 23.295], [6.699, 4.342, 19.945], [8.758, 1.929, 23.296], [5.258, 7.179, 23.297], [7.006, 6.032, 23.721], [6.977, 9.505, 19.793], [3.954, 8.465, 15.918], [8.561, 4.449, 17.923], [0.009, 0.781, 23.722], [1.759, 1.93, 23.295], [8.582, 6.836, 18.086], [8.863, 3.967, 14.521], [1.816, 8.607, 19.616], [7.007, 4.595, 22.196], [2.822, 7.174, 16.89], [0.009, 4.594, 22.196], [4.975, 9.31, 17.788], [8.412, 1.299, 17.969], [3.613, 2.134, 16.336], [8.81, 8.217, 19.654], [1.761, 5.708, 21.905], [9.607, 7.969, 16.469], [3.504, 8.472, 23.667], [8.757, 3.183, 21.713], [3.547, 5.611, 18.066], [1.042, 3.615, 14.372], [9.971, 7.062, 11.682], [1.84, 5.847, 14.96], [10.147, 9.081, 12.076], [0.483, 1.857, 19.027], [7.073, 6.98, 20.037], [3.187, 10.26, 15.945], [1.871, 10.122, 18.291], [6.941, 3.976, 13.815], [5.005, 4.043, 17.816], [0.282, 9.466, 16.301], [7.063, 5.673, 18.726], [0.132, 5.719, 13.329], [3.177, 7.759, 14.157], [0.113, 4.547, 20.078], [1.628, 1.387, 14.941], [8.587, 2.876, 16.472], [3.333, 7.148, 19.488], [8.363, 8.04, 15.005], [6.659, 5.746, 10.846], [4.679, 3.531, 15.963], [10.499, 1.669, 16.311]]}, "structure_after_r2SCAN": {"cell_angstrom": [10.5, 10.5, 29.0], "elements": "Si O O O O O O O O O Si Si O Si O O O O O Si O O Si Si Si O O Si O O O O O Si Si Si Si O O O Si O Si O O Si O Si O O O O O O O Si Si O O Si O Si Si O O Si O O O O O Si Hf Hf O Hf Hf O O O Hf O Hf O O O O O O O O O O O Hf Hf O O O O O O O O O O O Hf O O O Hf O Hf Hf O Hf O O Hf O Hf Hf O O Hf O O Hf O O Hf Hf O Hf O O O Hf O Hf O O Hf O Sm Sm O O O O O Ti O O Ti O O O Sm Sm O O Ti Ti O", "tags": "0100100000001111101000011001101000111101010101101010101100100110000111101112121222122222222111221122211212211212121112121222111221112121111212211111111111111111111111", "positions_angstrom": [[1.001, 0.464, 6.272], [1.346, 9.342, 9.81], [0.733, 9.462, 5.645], [10.414, 1.648, 5.93], [3.384, 6.006, 12.544], [9.079, 9.995, 8.609], [3.467, 5.588, 7.484], [7.79, 6.24, 5.284], [2.524, 7.428, 5.659], [0.857, 7.606, 7.597], [3.625, 1.691, 6.736], [9.263, 5.832, 5.866], [4.838, 4.09, 13.81], [3.757, 7.665, 12.569], [7.043, 9.513, 13.123], [8.957, 1.122, 12.481], [7.755, 7.269, 11.538], [1.061, 4.887, 7.833], [1.016, 0.769, 12.989], [0.24, 6.236, 8.226], [2.949, 3.075, 7.222], [9.174, 3.035, 7.963], [0.988, 7.881, 5.994], [8.516, 2.471, 11.735], [3.317, 2.456, 10.545], [4.939, 6.402, 5.336], [7.831, 2.153, 5.906], [4.171, 4.523, 12.364], [0.145, 6.393, 9.788], [4.55, 7.909, 7.416], [4.81, 1.937, 10.08], [6.599, 3.22, 7.963], [0.977, 0.293, 7.878], [2.572, 4.368, 8.096], [10.307, 0.312, 12.047], [0.146, 10.333, 9.176], [10.236, 4.248, 13.434], [7.213, 9.407, 10.527], [10.41, 6.859, 5.274], [5.294, 7.934, 12.155], [3.802, 6.824, 6.451], [10.403, 0.789, 10.451], [9.294, 2.764, 6.34], [8.105, 2.349, 10.18], [5.089, 1.95, 6.068], [6.798, 8.563, 11.834], [2.76, 3.688, 9.59], [7.906, 3.385, 8.941], [3.264, 3.216, 12.002], [3.947, 0.714, 7.969], [2.813, 8.676, 11.715], [9.305, 6.053, 7.491], [2.56, 0.996, 10.727], [6.349, 5.993, 7.446], [9.723, 3.585, 12.018], [7.141, 9.215, 14.716], [7.565, 9.588, 8.94], [6.233, 4.165, 5.509], [6.835, 5.549, 12.824], [6.339, 5.727, 5.839], [6.504, 0.295, 8.714], [4.977, 0.563, 9.192], [2.735, 9.846, 10.532], [2.498, 0.951, 5.824], [7.126, 8.416, 7.921], [6.422, 2.822, 6.376], [9.533, 4.225, 5.614], [7.143, 2.854, 12.522], [5.784, 6.99, 9.714], [7.746, 4.812, 9.76], [4.277, 9.784, 9.964], [5.906, 7.376, 8.151], [1.767, 3.562, 19.471], [10.455, 0.745, 17.878], [7.168, 10.502, 15.738], [8.872, 7.576, 23.129], [5.302, 8.456, 19.461], [1.868, 8.83, 21.545], [5.716, 1.643, 18.331], [1.871, 0.855, 21.739], [3.621, 10.242, 22.028], [5.37, 8.83, 21.547], [10.437, 5.844, 18.156], [0.124, 6.426, 23.552], [3.62, 3.619, 23.5], [8.871, 6.103, 21.743], [0.121, 8.866, 23.501], [5.369, 3.579, 21.543], [7.117, 3.618, 23.499], [7.12, 8.868, 23.504], [3.622, 1.179, 23.553], [0.258, 6.639, 16.226], [3.404, 2.315, 19.14], [3.784, 9.982, 19.887], [3.621, 4.991, 22.028], [0.121, 10.241, 22.031], [5.157, 4.723, 11.115], [6.564, 3.532, 15.6], [0.121, 3.618, 23.498], [7.12, 1.179, 23.558], [1.871, 3.581, 21.543], [8.948, 9.653, 17.774], [0.395, 7.643, 18.99], [3.622, 6.428, 23.556], [5.599, 6.871, 18.033], [8.87, 8.83, 21.547], [5.373, 0.854, 21.739], [3.792, 0.797, 17.787], [3.678, 4.773, 19.847], [5.37, 6.105, 21.74], [10.536, 9.951, 19.896], [7.12, 10.241, 22.033], [1.797, 4.912, 17.85], [1.872, 7.575, 23.127], [5.198, 3.332, 19.426], [5.896, 8.295, 15.166], [7.089, 10.764, 17.754], [8.87, 0.854, 21.744], [3.764, 5.305, 15.909], [5.371, 2.326, 23.127], [6.803, 4.704, 19.8], [8.871, 2.326, 23.128], [5.37, 7.576, 23.129], [7.119, 6.429, 23.553], [7.115, 9.851, 19.655], [4.097, 8.668, 15.846], [8.684, 4.841, 17.829], [0.121, 1.178, 23.554], [1.872, 2.328, 23.126], [8.706, 7.212, 17.94], [8.851, 4.157, 14.338], [1.954, 8.93, 19.457], [7.119, 4.992, 22.028], [2.906, 7.5, 16.887], [0.122, 4.991, 22.028], [5.134, 9.588, 17.684], [8.488, 1.606, 17.958], [3.656, 2.397, 16.323], [8.922, 8.572, 19.501], [1.874, 6.106, 21.736], [9.782, 8.396, 16.317], [3.617, 8.869, 23.498], [8.87, 3.58, 21.544], [3.677, 5.913, 17.972], [1.021, 3.7, 14.275], [10.002, 7.194, 11.634], [1.908, 5.97, 14.848], [10.069, 9.244, 12.142], [0.554, 2.161, 19.116], [7.19, 7.336, 19.898], [3.402, 10.475, 15.858], [1.962, 10.457, 18.149], [6.929, 4.111, 13.749], [5.116, 4.333, 17.71], [0.399, 9.96, 16.086], [7.194, 6.021, 18.589], [0.177, 5.814, 13.248], [3.279, 7.911, 14.121], [0.251, 4.942, 19.921], [1.653, 1.376, 14.924], [8.691, 3.193, 16.409], [3.472, 7.482, 19.414], [8.508, 8.35, 14.899], [6.63, 5.772, 10.825], [4.728, 3.76, 15.858], [10.658, 2.083, 16.424]]}, "notes_on_the_results": {"known_limit": "Where our DFT code holds a lanthanide's 4f shell in the core, it uses pslibrary's PAW files with an added f projector. That projector was set by agreement with VASP, so a repeat in VASP isn't wholly independent. "}, "run_times": ["melt and quench of 2 cells with the learned potential PET-MAD, 64 runs (166 atoms): 2,433 to 7,972 s each on 4 vCPUs (AMD EPYC, Intel Xeon).", "r²SCAN relaxation in our DFT code, 128 runs (166 atoms): 126 to 1,040 s each on 16 vCPUs (AMD EPYC, Intel Xeon).", "HSE06 single point in our DFT code, 4 runs (166 atoms): 474 to 921 s each on 16 vCPUs (AMD EPYC)."]}